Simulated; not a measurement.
{"formula": "NdCr2B6", "space_group": "Immm", "property": "orbital make-up of the electronic states", "method": {"name": "r²SCAN, with Löwdin's projections of the states", "program": "our DFT code", "known_error": "In our tests on 61 crystals, our DFT code and VASP agreed within 0.05 eV on a centre and 1 point on a share nine times in ten, but another choice of orbitals often changes a share by 10 to 60% of itself, and typically moves a centre by 0.1 eV, or by 0.3 for an early metal's d and 0.7 for a metal's p."}, "notes": ["Our DFT code projects the states on free atoms' orbitals, made orthogonal by Löwdin's method, and our own script averages over energy, so counts and shares are approximate.", "A shell's centre is the mean energy of the middle 80% of its filled states, over all its element's atoms, and its marks are the means around their 10% and 90% points. Its count includes its share of the bonds, so a formally empty shell has one too.", "Energies are from the Fermi level, and states are counted down to −17 eV. A shell may have gaps between its marks, so its centre is a mean and needn't be a level. Weight in a distant band can pull a mark far out, and the centre too.", "Densities of states are of both spins, and are converged to about 5%, except beside narrow peaks and in dips. Those at the Fermi level are averaged over about 0.1 eV, so beside a steep edge they take in its tail.", "The rest of the states lies in shells that aren't named, such as most elements' outer s, or in no orbital, as between the atoms. Most metals' empty p shells aren't projected on, so their neighbours' counts and shares take in part of that weight.", "The d shell of Nd is wide enough to take in part of the neighbours' states, so its weight in the filled states and at the Fermi level can be too high.", "The remaining notes are on the crystal's structure and ground state.", "Nd is calculated as trivalent, with its 4f electrons held in the core, so their moment and levels are left out. Its PAW file is pslibrary's, regenerated with an added f projector that was set by agreement with VASP.", "r²SCAN puts the magnetic metals Cr, Fe and Co too low in energy beside many of their compounds, so one that has been made can seem unstable, most of all where that element is among its competing phases.", "r²SCAN can give a metal moments that are too large, or that the real one lacks, and can choose the wrong order."], "structure": {"cell": {"a": 3.117, "b": 6.612, "c": 8.316}, "sites": [["Nd", "2a", 0, 0, 0], ["Cr", "4j", 0.5, 0, 0.3453], ["B", "4h", 0, 0.1383, 0.5], ["B", "8l", 0, 0.2344, 0.3024]], "relaxed_in": "r²SCAN", "starting_structure": "a calculated one from the Materials Project"}, "values": {"filled_shells": {"Nd 5d": {"electrons_per_atom": 2.1, "centre_eV": -3.74, "lower_mark_eV": -9.9, "upper_mark_eV": -0.9}, "Cr 3d": {"electrons_per_atom": 5.0, "centre_eV": -2.87, "lower_mark_eV": -7.0, "upper_mark_eV": -0.5}, "B 2p": {"electrons_per_atom": 2.5, "centre_eV": -4.95, "lower_mark_eV": -9.7, "upper_mark_eV": -1.9}}, "states_at_the_fermi_level_per_eV_per_atom": 0.33, "mean_states_per_eV_per_atom_in_ranges_from_the_fermi_level": {"−1.5 to 0 eV": 0.32, "−0.3 to 0 eV": 0.32, "0 to 0.3 eV": 0.32, "0 to 1.5 eV": 0.41}, "shares_at_the_fermi_level_percent": {"Cr 3d": 70, "B 2p": 19, "Nd 5d": 9, "the rest": 3}, "states_at_the_fermi_level_per_eV_per_atom_of_its_element": {"Nd 5d": 0.25, "Cr 3d": 1.02, "B 2p": 0.092}}, "ground_state": {"method": "r²SCAN", "program": "our DFT code", "energy_above_hull_meV_per_atom": 21, "magnetic_order_without_4f_moments": "antiferromagnetic"}, "notes_on_the_results": {"notes": ["Within 1.5 eV of the Fermi level the density of states, per eV and atom and averaged over about 0.1 eV, is highest (0.54) at +0.80 eV. Within 1.5 eV of the Fermi level it is lowest (0.24) at −1.30 eV."]}, "run_times": {"this_property": ["Our DFT code, r²SCAN single point with density of states (18 atoms, 7×7×7 k-mesh, 2,028-point k-mesh for the density of states, spin-polarised): 65 s on 16 vCPUs (AMD EPYC)."]}}